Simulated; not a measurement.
{"formula": "MnH2I5", "space_group": "P1", "property": "band gap", "method": {"name": "HSE06, without phonons or spin–orbit coupling", "program": "dft", "known_error": "We have no test on such magnets, and in our tests on 44 magnetic insulators of 3d metals HSE06 missed the measured gap by 0.7 eV on average."}, "notes": ["Whether the gap is direct is judged in the zone of the magnetic cell, which is twice as large as the crystal's primitive cell and folds its bands.", "Spin–orbit coupling, which is left out, may narrow this gap.", "In our tests on 207 iodides, it took 0.2 eV off the gap in the median, and up to 0.5.", "HSE06 can hold up moments and open a false gap in a compound that is really a metal, as many with one d electron or a mixed valence are.", "HSE06 with spin–orbit coupling isn't set up here for magnets.", "The remaining notes are on the crystal's structure and ground state.", "The ground state's two gaps alone don't show whether spin–orbit coupling has inverted the bands.", "r²SCAN+U+rVV10 can choose the wrong magnetic order, or give one to a crystal that really has none."], "structure": {"cell": {"a": 6.268, "b": 6.754, "c": 7.111, "alpha": 78.05, "beta": 67.07, "gamma": 63.3}, "sites": [["Mn", "1a", 0, 0, 0], ["H", "1a", 0.0602, 0.0306, 0.4987], ["H", "1a", 0.5195, 0.4981, 0.9728], ["I", "1a", 0.1362, 0.1994, 0.6041], ["I", "1a", 0.3537, 0.5766, 0.8067], ["I", "1a", 0.5755, 0.9547, 0.0019], ["I", "1a", 0.7437, 0.4187, 0.1744], ["I", "1a", 0.959, 0.8343, 0.392]], "relaxed_in": "r²SCAN+U+rVV10 (U = 1.7 eV on Mn)", "starting_structure": "a calculated one from the Alexandria database"}, "values": {"band_gap_eV": 0.71, "gap_type": "indirect", "least_direct_gap_eV": 0.91, "band_gap_with_spin_orbit_eV": null, "sizes_of_the_largest_moments_within_atomic_spheres_μB": {"Mn": 4.48, "I": 0.22}}, "ground_state": {"method": "r²SCAN+U+rVV10", "program": "dft", "energy_above_hull_meV_per_atom": 111, "band_gap_eV": 0.28, "band_gap_with_spin_orbit_eV": 0.13, "magnetic_order": "antiferromagnetic"}, "notes_on_the_results": {"notes": ["The remaining notes are on the crystal's structure and ground state.", "The crystal's relaxation began in space group I4 with 8 atoms in the primitive cell, and didn't keep that symmetry."]}, "run_times": {"this_property": ["HSE06 single point with band energies, 4 runs (16 atoms, 18 k-points, spin-polarised): from 2.2 min (bands at 8 k-points) to 2.9 min (bands at 15 k-points) on 16 vCPUs (Intel Xeon), summing to 10 min.", "PBEsol+U single point, 2 runs (16 atoms, 6 k-points, spin-polarised): 12 to 16 s each on 4 vCPUs (Intel Xeon).", "PBEsol+U search for the lowest filling of the orbitals (16 atoms, 6 k-points, spin-polarised, light settings): 13 s on 4 vCPUs (Intel Xeon).", "Together these used 2.8 vCPU-hours."]}}